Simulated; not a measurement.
{"formula": "Hg2BeTe3", "space_group": "Cmc2_1", "property": "point defect", "of": {"defect": "La on Hg's site"}, "method": {"name": "r²SCAN+rVV10 supercell at one k-point, searched from several starting structures in PBEsol, corrected for its size, and set against HSE06's band edges", "program": "VASP 6.6.1, with our DFT code for the band edges and the permittivity, and pydefect 0.10.1 for the correction", "known_error": "Twenty donors' levels were 0.15 eV from measured ones on average, but the seven deeper than 0.1 eV were 0.4 off and the worst 1.4; formation energies were 0.5 eV off for Schottky and Frenkel pairs, nearly all in halides, and a like calculation of neutral oxygen vacancies was 0.8 eV off."}, "notes": ["Charges from +1 to −1 were calculated, in a supercell of 48 atoms whose images lie 10.5 Å apart. There, at one mean-value k-point, away from Γ, VASP relaxed ten defect structures with PBEsol, and then, with r²SCAN+rVV10, the best at each charge that the defect held. A relaxation stops, often at its first step in the second functional, once it is predicted to gain under 4 meV more in the first or 8 meV in the second, and that gain is counted. One that runs out of steps may have up to 50 meV left. The size correction (after Kumagai and Oba) uses a static permittivity of 15.8 to 15.9 by axis.", "Where La has a partly filled d or f shell, its levels are less sure, since r²SCAN misplaces such a shell.", "The remaining notes are on the crystal's structure and ground state.", "Without spin–orbit coupling, a narrow gap in r²SCAN+rVV10 of a compound of Sb, Te, Hg or Tl can be too wide as well as too narrow.", "With spin–orbit coupling a gap in r²SCAN+rVV10 is usually too narrow, so it needn't be nearer the real one than the gap without."], "caution": "Some of these results are doubtful; see the notes after them.", "values": {"host_band_gap_eV": 1.22, "stable_charges": [1, -1], "further_charges_may_be_stable": true, "transition_levels": [{"charges": "+1/-1", "above_valence_band_eV": 1.05, "below_conduction_band_eV": 0.17}], "formation_energy_with_fermi_level_at_valence_band_top_eV": {"+1": 1.04, "-1": 3.13}, "formation_energy_with_fermi_level_in_mid_gap_eV": 1.65, "growth_for_these_energies": {"favours_the_defect": "most", "chemical_potentials_from_elements_at_0_K_eV": {"La": -4.28, "Hg": 0.0}, "in_equilibrium_with": ["the phases into which the crystal would decompose, in its place", "elemental Hg", "solid HgTe from the Materials Project", "solid LaTe₂ from the Materials Project"]}}, "structure": {"cell": {"a": 13.102, "b": 7.596, "c": 7.195}, "sites": [["Hg", "8b", 0.1584, 0.1696, 0], ["Be", "4a", 0, 0.3459, 0.494], ["Te", "4a", 0, 0.3686, 0.8377], ["Te", "8b", 0.1506, 0.1866, 0.391]], "relaxed_in": "r²SCAN+rVV10", "starting_structure": "a calculated one from the Open Quantum Materials Database"}, "ground_state": {"method": "r²SCAN+rVV10", "program": "our DFT code", "energy_above_hull_meV_per_atom": 13, "magnetic_order": "none"}, "notes_on_the_results": {"notes": ["Aligned by the mean electrostatic potential, HSE06's valence-band top lies 0.22 eV below r²SCAN+rVV10's, and its conduction-band bottom 0.19 eV above r²SCAN+rVV10's, whose gap is 0.81 eV with the supercell's settings. These values leave out spin–orbit coupling, which narrows the ground state's gap by 0.25 eV. Unless it is said below, a deep level stays put while those edges move, so its depth changes by that edge's shift.", "The level (+1/−1) is where those two charges cross, but the charge 0 may be stable between them, since the search for a trapped electron found only one that has at most a quarter of its orbital on any one atom, and whose depth this method can't give. The charge of −1 may not be stable at all, since the state at a charge of 0 may lie lower.", "At a charge of +1, it has 6 Te at 3.01 to 3.40 Å, 2 Be at 3.20 to 3.60 Å and 2 Hg at 3.36 to 3.63 Å, where Hg had 4 Te at 2.82 Å (of which 1 Te is now 4.48 Å away), and lies 2.1 Å off the site. At a charge of −1, it has 1 Hg at 3.02 Å, 5 Te at 3.12 to 3.26 Å and 2 Be at 3.42 to 3.68 Å, where Hg had 4 Te at 2.82 Å (of which 1 Te is now 4.51 Å away), and lies 2.2 Å off the site, and one Hg atom has moved 0.8 Å away from the defect's site.", "These energies put the crystal 13 meV per atom above its competing phases of other formulas, which is within the functional's error, so it is taken as level with them, which narrows the chemical potentials' range or fixes them.", "These further numbers aren't settled. A state at a charge of 0 isn't counted, since a carrier might trap itself more deeply. If it is counted, then by r²SCAN+rVV10's own states, at +1, 0 and −1, the metastable (+1/0) lies 0.13 eV below the conduction-band bottom. At a charge of 0 the search for a trapped electron found one that is bound by 0.15 eV, but only 24% of it lies on its leading atom. The distortion that traps the electron costs 0.43 eV, so that its light would peak at 0.65 eV.", "At a charge of +1 and −1 it has moved so far that it is really an interstitial beside a vacancy. This La has its usual valence at a charge of +1, so at −1 the last electrons may be trapped on the host's atoms beside it. Only the nearest neighbours are listed, so longer bonds may be left out."]}, "run_times": {"this_property": ["Our DFT code, r²SCAN single point, 2 runs (12 atoms): 13 s (36 k-points) and 36 s (120 k-points) on 4 vCPUs (AMD EPYC).", "Our DFT code, r²SCAN single point with band energies (12 atoms, 72 k-points, bands at 76 k-points): 22 s on 16 vCPUs (Intel Xeon).", "Our DFT code, r²SCAN single point with band energies, 2 runs (12 atoms, bands at 4 k-points): 16 s (64 k-points) and 22 s (72 k-points) on 4 vCPUs.", "Our DFT code, HSE06 single point with band energies (12 atoms, 48 k-points, bands at 1 k-point): 4.3 min on 16 vCPUs (AMD EPYC).", "Our DFT code, r²SCAN DFPT Γ-point phonons, permittivity and Born charges with their ground state (12 atoms, 72 k-points, further k-points of its own for the field's response): 1.9 min on 16 vCPUs (AMD EPYC).", "pydefect, finite-size charge corrections, 12 runs: 2 to 5 s each on 4 vCPUs (AMD EPYC), summing to 30 s.", "Its runs, timed or not, include those on the perfect crystal, and any on an element, but not those behind its hull of competing phases."]}}